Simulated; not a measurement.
{"formula": "Na3TlAt4", "space_group": "Cmmm", "property": "electric field gradients and quadrupole couplings", "method": {"name": "r²SCAN+rVV10", "program": "dft", "known_error": "In our tests on 74 crystals, 83 quadrupole couplings of various elements lay typically 10% from the measured ones, and within 25% four times in five, though small ones can be far off."}, "notes": ["The gradients are for atoms at rest. Vzz is the tensor's principal value of largest size. A coupling is the size of eQVzz/h, for the isotope's tabulated quadrupole moment Q (Stone, IAEA, INDC(NDS)-0833, 2021). A site's number counts its element's sites in the structure's order.", "Spin–orbit coupling is left out, which can move the gradients at and beside Tl and At. In our tests it moved some heavy elements' by next to nothing, and Bi's in Bi₂Se₃ by over half.", "We haven't compared a gradient at Tl, At1 and At2 with measurement, so the known error doesn't cover it.", "The remaining notes are on the crystal's structure and ground state.", "Nearly all the compounds of At from which the hull is built are copies of like elements' compounds, so a missing competing phase is likelier than usual.", "Spin–orbit coupling, left out unless a result names it, is strong in At. In our r²SCAN tests it raised four astatides' formation energies by 0.2 eV per At atom, lowered KAtF₄'s by as much, and narrowed the astatides' gaps by up to 0.9 eV.", "The gap in r²SCAN+rVV10 is typically 20 to 30% too narrow, by our tests.", "With spin–orbit coupling a gap in r²SCAN+rVV10 is usually too narrow, so it needn't be nearer the real one than the gap without."], "structure": {"cell": {"a": 9.578, "b": 13.475, "c": 4.729}, "sites": [["Na", "2a", 0, 0, 0], ["Na", "4f", 0.25, 0.25, 0.5], ["Tl", "2b", 0.5, 0, 0], ["At", "4h", 0.2338, 0, 0.5], ["At", "4i", 0, 0.2423, 0]], "relaxed_in": "r²SCAN+rVV10", "starting_structure": "a guess, made by putting other elements into another crystal's structure, with its cell estimated from like compounds, by learned potentials and a fit to DFT's volumes"}, "values": {"sites": {"Na1": {"Vzz_1e21_V_per_m2": -0.052, "asymmetry": 0.36, "Vzz_axis": "along c", "isotope": "23Na", "quadrupole_coupling_size_MHz": 0.13, "highest_NQR_line_MHz": 0.066}, "Na2": {"Vzz_1e21_V_per_m2": -0.073, "asymmetry": 0.73, "Vzz_axis": "at 55° to its shortest bond (to At)", "isotope": "23Na", "quadrupole_coupling_size_MHz": 0.183, "highest_NQR_line_MHz": 0.099}, "Tl": {"Vzz_1e21_V_per_m2": 1.15, "asymmetry": 0.78}, "At1": {"Vzz_1e21_V_per_m2": 2.51, "asymmetry": 0.12}, "At2": {"Vzz_1e21_V_per_m2": -1.82, "asymmetry": 0.07}}}, "ground_state": {"method": "r²SCAN+rVV10", "program": "dft", "energy_above_hull_meV_per_atom": 16, "magnetic_order": "none"}, "run_times": {"this_property": ["r²SCAN+rVV10 single point with electric field gradients (8 atoms, 120 k-points): 27 s on 4 vCPUs (Intel Xeon)."]}}